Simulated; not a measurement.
{"formula": "Mn3Pt4Ga", "space_group": "I4/mmm", "property": "magnetic ground state among collinear orders", "method": {"name": "r²SCAN", "program": "dft", "known_error": "On metals of V to Ni other than oxides and halides in our tests, it told rightly whether a magnet has a net moment or is an antiferromagnet in 82 of 96, made strong magnets' net moments 14% too large on average, and gave moments to 13 of 22 that have no magnetic order. Its competing phases and elements may have used any of our builds. Put on one zero, their energies agreed within 0.13 meV per atom in nine of ten, but about one magnetic run in fifty ended in another state."}, "notes": ["The moments are spins alone, and a site's is that within a sphere whose radius is about 0.4 of its atom's shortest bond.", "A label such as Mn1 counts that element's sites, in the structure's order.", "The values with spin–orbit coupling rest on a further run, with no atom moved and the spins started along c. All the others leave it out.", "Plain r²SCAN's moments in the antiferromagnetic metals that we tested were about right where the measured ones are large, but 1 to 2 μB too high where those are about 2 μB or less. Plain r²SCAN also gives moments, small or large, to many metals that have no magnetic order.", "r²SCAN's large moments on Mn made several metals' volumes over 5% too large in our tests."], "caution": "Some of these results are doubtful; see the notes after them.", "values": {"magnetic_order": "antiferromagnetic", "kind_of_order_is_decided_in_this_method": false, "net_moment_μB_per_formula_unit": 0.0, "site_moments_μB": {"Mn1": [4.01, -4.01], "Mn2": [4.07, -4.07]}, "with_spin_orbit": {"sizes_of_spin_moments_μB": {"Mn": 4.04}}, "without_it_on_the_same_k_points": {"sizes_of_spin_moments_μB": {"Mn": 4.05}}, "list_of_orders": [{"order": "the ground state's order (spins opposed in half of the Mn2–Mn2 pairs at 2.88 Å, none of the Mn1–Mn2 pairs at 3.59 Å and all of the Mn1–Mn1 pairs at 4.07 Å)", "energy_meV_per_magnetic_atom": -80}, {"order": "spins opposed in all of the Mn2–Mn2 pairs at 2.88 Å, all of the Mn1–Mn2 pairs at 3.59 Å and none of the Mn1–Mn1 pairs at 4.07 Å", "energy_meV_per_magnetic_atom": -79}, {"order": "spins opposed in all of the Mn2–Mn2 pairs at 2.88 Å, half of the Mn1–Mn2 pairs at 3.59 Å and none of the Mn1–Mn1 pairs at 4.07 Å", "energy_meV_per_magnetic_atom": -73}, {"order": "parallel spins", "energy_meV_per_magnetic_atom": 0}]}, "structure": {"cell": {"a": 4.049, "c": 14.39}, "sites": [["Mn", "2a", 0, 0, 0], ["Mn", "4e", 0, 0, 0.2498], ["Pt", "8g", 0, 0.5, 0.1226], ["Ga", "2b", 0, 0, 0.5]], "relaxed_in": "r²SCAN", "starting_structure": "a calculated one from the Alexandria database"}, "ground_state": {"method": "r²SCAN", "program": "dft", "energy_above_hull_meV_per_atom": 17}, "notes_on_the_results": {"notes": ["By their coarse meshes of k-points, the list's energies can be several meV off.", "The magnetic order is undecided, since the lowest states are too close to rank with confidence. One of them has a net moment of 4.6 μB per formula unit, and the values are for another. Spins are opposed in half of the Mn2–Mn2 pairs at 2.86 Å and in none of the Mn1–Mn2 pairs at 3.60 Å. The spins form alternating (110) layers, 2.9 Å apart.", "This is the lowest state found from nine collinear starts. The list's distances and energies, per Mn, are from rougher runs with fewer k-points, on the structure relaxed from parallel spins. With the two compared states relaxed and with the full k-points, this state lies 85 meV per Mn below parallel spins. The list leaves out further states, from −29 up.", "In its magnetic order, a distortion strains the crystal by up to 0.4%, which is averaged out in the structure that is given."]}}